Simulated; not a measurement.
{"formula": "CsTlSbF5", "space_group": "Cmcm", "property": "Mössbauer parameters", "of": {"nucleus": "121Sb"}, "method": {"name": "r²SCAN", "program": "dft", "known_error": "In our tests its isomer shifts missed 16 measured ones by 0.5 mm/s on average, and its quadrupole couplings missed 83 measured ones of various elements, three of them Sb's, by 10% in the median."}, "notes": ["The parameters are for atoms at rest. Velocities are for the γ ray of 37.13 keV. The coupling is eQVzz, for the ground level's tabulated quadrupole moment Q of −543 mb (Stone, IAEA, INDC(NDS)-0833, 2021).", "The isomer shift is against InSb, from the density at the nucleus by a straight line that is fitted to the measured shifts of 16 sites. In our tests that line put InSb itself at +0.47 mm/s, and not at zero. How well it ranks similar crystals hasn't been tested.", "Spin–orbit coupling is left out, which can move the gradients at and beside Tl and Sb. In our tests it moved some heavy elements' by next to nothing, and Bi's in Bi₂Se₃ by over half.", "The remaining notes are on the crystal's structure and ground state.", "Without spin–orbit coupling, the gap in r²SCAN of a halide of Tl or Pb is typically about 10% too narrow.", "With spin–orbit coupling a gap in r²SCAN is usually too narrow, so it needn't be nearer the real one than the gap without."], "structure": {"cell": {"a": 6.412, "b": 14.179, "c": 7.207}, "sites": [["Cs", "4c", 0, 0.0586, 0.25], ["Tl", "4c", 0, 0.7485, 0.25], ["Sb", "4c", 0, 0.4035, 0.25], ["F", "4c", 0, 0.2657, 0.25], ["F", "16h", 0.2333, 0.3765, 0.0552]], "relaxed_in": "r²SCAN", "starting_structure": "a calculated one, made by putting other elements into a structure from the Materials Project or the Crystallography Open Database and relaxing it with the learned potential PET-OMat"}, "values": {"sites": {"Sb": {"isomer_shift_mm_per_s": -4.27, "quadrupole_coupling_mm_per_s": 14.04, "Vzz_1e21_V_per_m2": -32.0, "asymmetry": 0.12, "Vzz_axis": "along b (towards a neighbouring F)"}}}, "ground_state": {"method": "r²SCAN", "program": "dft", "energy_above_hull_meV_per_atom": 16, "magnetic_order": "none"}, "notes_on_the_results": {"notes": ["By Löwdin's projections, Sb's valence shell holds 1.63 s and 1.63 p electrons, of which the p orbital along the axis of Vzz holds 0.73 electrons, and the two across it 0.45 each on average. These counts move charge from anions to cations, so they compare only between sites with like neighbours, and to about 0.03 electron. In our tests such counts followed large changes of a gradient, but not always those of about 10%. In a few test crystals an s electron was worth about −19 mm/s of shift, and a p electron +1."]}, "run_times": {"this_property": ["r²SCAN single point with electric field gradients (16 atoms, 144 k-points): 19 s on 4 vCPUs (Intel Xeon).", "r²SCAN single point (16 atoms, 144 k-points): 49 s on 4 vCPUs (Intel Xeon).", "Together these used 4.5 vCPU-minutes."]}}